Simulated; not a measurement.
{"title": "The residual resistivity of TaN (rock salt) with O on sites of N, 5.8 for each 100 of all its sites, which is 12% of its N sites", "composition, at.%": {"Ta": 50.0, "N": 44.2, "O": 5.8}, "the perfect crystal": "TaN (rock salt), Fm-3m (225)", "series": ["The residual resistivity of TaN (rock salt) with O on sites of N", "The residual resistivity of TaN (rock salt) with defects, about 6 for each 100 of all the crystal's sites", "The residual resistivity of nitrides with O on sites of N, about 6 for each 100 of all the crystal's sites"], "method": "The Kubo–Greenwood formula, summed by our own script on the levels and velocities of plane-wave PAW DFT in VASP 6.6.1, in r²SCAN, PBEsol and LDA, all on structures that PBEsol relaxed at 520 eV on 2×2×2 k-points. Each method has one self-consistent run on each cell, on 8 other inequivalent k-points, at 400 eV, with a Gaussian smearing of 0.1 eV and the PBE PAW datasets N, O and Ta. The runs have no spin, and no moments were tried. A periodic cell conducts perfectly by itself, so each one's conductivity, as a mean over directions, was summed with an added scattering rate η of 0.1 to 0.5 eV (a Lorentzian's half width), and fitted to 1/(ρ + aη) + cη. The result is the cells' mean ρ, and the extrapolation is our own. The atoms are at rest, so it leaves out phonons, as well as grain boundaries, surfaces, spin–orbit coupling and localisation beyond the cell.", "structures found by": "Three supercells of different shapes each had 104 Ta and 104 N sites. In each, 12 random N atoms were replaced by O. Each cell was shaken and relaxed on the learned potential PET-MAD, and PBEsol then relaxed its atoms and its cell. The disorder is frozen in, and wasn't annealed. We didn't calculate whether the crystal would hold so much, or would hold it in this form, so a real film may instead have other defects, clusters or a second phase.", "our tests": "We compared about 680 of our results with about 3 defects for each 100 sites, in PBEsol, with the dilute limit by another method and program, which they needn't match exactly. In hosts with ample carriers, about 530 defects with no spin gave a median of 0.99 times that limit, with four fifths between 0.78 and 1.22 times, and all between 0.3 and 2.5. Another 70 weak scatterers, whose limit is under 5 µΩ·cm, gave 0.8 to 2.3 times, and 34 that were run with spin 0.2 to 1.9. In semimetals and other hosts with few carriers, 46 gave 0.1 to 3.3 times. That leaves out the cases that we call unresolved and ten whose guests lay in another place, and no larger amount was compared. The functionals share these errors, so their spread is no bound on them.", "lab check": "This method narrowly passed its lab check on crystals. r²SCAN (or PBEsol, for three with moments) was off by a factor of 1.32 on average, where our limit for passing is 1.35, against the measured residual resistivities of 21 crystals with 2 to 26% of vacancies or solutes. It gave 0.6 to 1.3 times the measured value, but 3.5 times for one nitride whose perfect crystal is unstable. It put in the right order all ten pairs that differ only in amount, and whose measured values differ by over 20%. None had interstitials or exchanged atoms, and none was of NiAl, TiN, Ru, Mo, Rh or Ir.", "doubts": ["Some of these results are doubtful; see the notes after them."], "the methods' range, as % of their mean": 11, "each element's rough share of the states at the Fermi level within the atoms' spheres, in r²SCAN, %": {"Ta": 87, "N": 12, "O": 1}, "the first cell": {"vectors, Å": [[10.612, 7.143, -0.02], [-6.371, 9.551, -6.324], [-4.313, 7.221, 10.686]], "atoms, Å": [["N", -2.09, 5.05, -0.03], ["N", -4.33, 11.46, -4.23], ["N", 6.37, 6.55, 2.17], ["N", 8.51, 9.67, 2.06], ["N", -0.02, 4.93, 2.14], ["N", 2.05, 11.65, -2.05], ["N", 4.18, 14.42, -2.06], ["N", -4.44, 9.73, -2.07], ["N", 0.01, 7.05, -0.03], ["N", 2.15, 9.75, 0.08], ["N", 4.23, 11.81, 0.07], ["N", -4.39, 7.2, -0.02], ["N", 2.19, 6.89, 2.13], ["N", 4.21, 9.88, 2.17], ["N", 6.2, 11.94, 2.22], ["N", -2.05, 6.91, 2.19], ["N", -4.21, 14.63, -2.09], ["N", -2.09, 16.2, -2.08], ["N", 6.31, 10.07, 4.25], ["N", -2.09, 4.7, 4.3], ["N", -2.18, 11.6, -1.99], ["N", -0.06, 14.32, -2.0], ["N", -6.46, 11.93, -2.05], ["N", -2.12, 9.61, 0.01], ["N", -0.07, 11.54, 0.14], ["N", 2.06, 14.78, 0.07], ["N", 4.15, 16.61, 0.04], ["N", -4.27, 11.6, 0.07], ["N", -0.01, 9.53, 2.19], ["N", 2.03, 11.46, 2.23], ["N", 4.17, 14.5, 2.17], ["N", -4.28, 9.36, 2.22], ["N", 0.02, 6.84, 4.28], ["N", 2.14, 9.85, 4.29], ["N", 4.15, 11.8, 4.29], ["N", -4.35, 7.38, 4.32], ["N", -4.22, 16.16, 0.03], ["N", 4.2, 10.04, 6.38], ["N", 6.28, 11.8, 6.41], ["N", -2.13, 7.36, 6.41], ["N", -2.13, 14.36, 0.09], ["N", -0.07, 16.22, 0.03], ["N", 2.08, 19.45, 0.07], ["N", -6.38, 14.38, 0.09], ["N", -2.12, 11.28, 2.17], ["N", 2.01, 16.63, 2.17], ["N", -6.27, 12.56, 2.24], ["N", -0.06, 11.29, 4.28], ["N", 2.0, 14.8, 4.29], ["N", 4.16, 16.32, 4.32], ["N", -3.44, 13.02, 3.56], ["N", -0.04, 9.55, 6.43], ["N", 2.01, 11.57, 6.45], ["N", 4.16, 14.54, 6.49], ["N", -4.33, 9.26, 6.48], ["N", -6.39, 17.0, 2.24], ["N", 4.19, 11.76, 8.55], ["N", -4.38, 7.24, 8.61], ["N", -2.15, 16.24, 2.11], ["N", 0.0, 19.33, 2.19], ["N", -8.56, 14.12, 2.21], ["N", -0.02, 16.7, 4.26], ["N", 2.09, 19.46, 4.31], ["N", -6.36, 14.29, 4.31], ["N", -0.04, 14.94, 6.49], ["N", 2.08, 16.4, 6.46], ["N", -6.39, 12.45, 6.41], ["N", -2.31, 9.08, 8.59], ["N", -0.05, 11.88, 8.65], ["N", 4.18, 16.32, 8.55], ["N", 0.05, 5.22, -2.12], ["N", -6.46, 18.94, 4.34], ["N", 6.27, 4.6, -0.01], ["N", -4.3, 16.91, 4.27], ["N", -2.14, 19.35, 4.26], ["N", -0.04, 21.32, 4.33], ["N", -8.67, 16.85, 4.35], ["N", -4.18, 13.79, 6.37], ["N", -2.12, 16.84, 6.4], ["N", 4.31, 12.25, -4.2], ["N", -4.2, 6.98, -4.23], ["N", 2.25, 7.03, -2.12], ["N", 4.29, 9.84, -2.07], ["N", -2.12, 7.06, -2.09], ["N", 2.18, 5.25, 0.05], ["N", 4.34, 7.16, -0.06], ["N", 6.38, 9.98, 0.0], ["N", -2.2, 9.7, -4.22], ["N", -0.04, 11.69, -4.09], ["N", 2.05, 14.0, -4.14], ["N", 4.08, 16.92, -4.21], ["N", -0.02, 9.73, -2.05], ["O", 4.24, 5.27, 2.07], ["O", 1.99, 16.05, -2.19], ["O", -0.07, 14.89, 2.26], ["O", -2.17, 9.31, 4.35], ["O", 1.94, 9.67, 8.6], ["O", -4.35, 14.89, 2.2], ["O", -2.12, 15.03, 4.29], ["O", -1.38, 13.08, 5.46], ["O", 1.98, 15.07, 8.74], ["O", 8.34, 7.82, 0.01], ["O", -0.09, 1.81, -0.01], ["O", 6.38, 12.33, -2.1], ["Ta", 6.45, 9.94, -2.17], ["Ta", -0.24, 23.6, 4.39], ["Ta", 2.04, 2.38, 0.0], ["Ta", 4.11, 4.38, 0.08], ["Ta", 6.42, 6.82, 0.02], ["Ta", 8.52, 9.95, -0.14], ["Ta", 0.0, 9.53, -4.19], ["Ta", 2.14, 11.83, -4.24], ["Ta", 4.21, 14.45, -4.21], ["Ta", -2.02, 4.81, -2.17], ["Ta", 0.05, 7.34, -2.22], ["Ta", 2.15, 9.43, -2.05], ["Ta", 4.12, 12.07, -2.06], ["Ta", 0.07, 4.78, -0.02], ["Ta", 2.2, 7.38, -0.01], ["Ta", 4.26, 9.41, 0.06], ["Ta", 6.37, 12.17, 0.17], ["Ta", 0.04, 2.63, 2.08], ["Ta", 2.13, 4.67, 2.13], ["Ta", 4.33, 7.4, 2.15], ["Ta", 6.33, 9.65, 2.15], ["Ta", -4.37, 9.34, -4.22], ["Ta", -2.23, 11.9, -4.16], ["Ta", -0.1, 13.98, -4.14], ["Ta", 1.91, 17.05, -4.16], ["Ta", -4.27, 7.48, -2.15], ["Ta", -2.2, 9.38, -2.11], ["Ta", -0.07, 11.98, -1.99], ["Ta", 2.05, 13.94, -1.99], ["Ta", 3.96, 16.95, -2.09], ["Ta", -2.17, 7.25, 0.07], ["Ta", 0.03, 9.32, 0.06], ["Ta", 2.05, 11.94, 0.13], ["Ta", 4.06, 14.09, 0.06], ["Ta", -2.22, 4.79, 2.16], ["Ta", 0.06, 7.25, 2.15], ["Ta", 2.13, 9.33, 2.2], ["Ta", 4.04, 12.17, 2.19], ["Ta", 0.12, 4.58, 4.28], ["Ta", 2.21, 7.21, 4.28], ["Ta", 4.26, 9.5, 4.31], ["Ta", 6.33, 12.19, 4.29], ["Ta", -4.28, 11.96, -2.12], ["Ta", -2.18, 14.04, -2.06], ["Ta", -0.07, 16.73, -2.08], ["Ta", 1.99, 19.08, -2.04], ["Ta", -4.28, 9.38, 0.04], ["Ta", -2.17, 11.97, 0.15], ["Ta", 0.0, 14.09, 0.12], ["Ta", 1.98, 16.92, 0.04], ["Ta", -4.24, 7.11, 2.18], ["Ta", -2.13, 9.16, 2.06], ["Ta", -0.04, 11.93, 2.24], ["Ta", 2.01, 14.3, 2.21], ["Ta", 4.16, 16.77, 2.22], ["Ta", -2.22, 6.93, 4.33], ["Ta", 0.12, 9.18, 4.3], ["Ta", 1.98, 12.04, 4.31], ["Ta", 4.09, 14.17, 4.34], ["Ta", -2.18, 4.99, 6.42], ["Ta", 0.09, 7.27, 6.41], ["Ta", 2.15, 9.41, 6.35], ["Ta", 4.11, 12.16, 6.39], ["Ta", -6.4, 11.78, 0.23], ["Ta", -4.25, 14.01, -0.03], ["Ta", -2.13, 16.73, 0.02], ["Ta", -0.07, 19.1, 0.02], ["Ta", -4.29, 11.62, 2.26], ["Ta", -2.16, 14.1, 2.24], ["Ta", -0.11, 17.04, 2.07], ["Ta", 2.21, 19.02, 2.2], ["Ta", -4.43, 9.67, 4.36], ["Ta", -2.17, 11.61, 4.26], ["Ta", -0.05, 14.36, 4.39], ["Ta", 2.12, 16.99, 4.33], ["Ta", -4.3, 7.02, 6.46], ["Ta", -2.22, 9.68, 6.55], ["Ta", -0.12, 11.76, 6.4], ["Ta", 2.01, 14.26, 6.42], ["Ta", 4.15, 16.81, 6.44], ["Ta", -2.21, 6.98, 8.54], ["Ta", -0.32, 9.7, 8.54], ["Ta", 2.08, 12.06, 8.51], ["Ta", 4.09, 14.19, 8.61], ["Ta", -6.5, 14.67, 2.19], ["Ta", -4.18, 16.99, 2.05], ["Ta", -2.13, 19.1, 2.1], ["Ta", -0.06, 21.62, 2.2], ["Ta", -6.41, 12.01, 4.32], ["Ta", -4.29, 14.7, 4.45], ["Ta", -2.13, 17.13, 4.12], ["Ta", -0.04, 19.05, 4.39], ["Ta", -4.38, 11.66, 6.53], ["Ta", -2.23, 14.71, 6.49], ["Ta", 0.06, 17.1, 6.45], ["Ta", 2.16, 19.14, 6.39], ["Ta", -4.35, 9.64, 8.56], ["Ta", -2.21, 11.96, 8.64], ["Ta", 0.08, 14.02, 8.46], ["Ta", -8.5, 14.51, 4.34], ["Ta", -6.47, 16.62, 4.34], ["Ta", -4.27, 19.14, 4.51], ["Ta", -2.21, 21.51, 4.41], ["Ta", -6.28, 14.58, 6.46]]}, "notes_on_the_results": {"doubts": ["In r²SCAN, PBEsol and LDA the cells differ so much that the value is over 15% unsure.", "The perfect crystal should give zero, but gives 15 µΩ·cm in r²SCAN, 14 µΩ·cm in PBEsol and 13 µΩ·cm in LDA, as the fit can take low transitions between a crystal's own bands for scattering, and a distorted host may truly scatter. This value may be too high by about as much.", "Even with no defects, the shaken crystal's atoms ended 0.14 Å (rms) from the sites that another functional gave, so the host is unstable, or its structure depends on the functional. Its own distortion is in these values and in the perfect crystal's.", "In a test in PBEsol, a small cell of this perfect crystal distorted by itself, so part of the value may come from the host's own distortion. ", "In the relaxation up to 10 of a cell's atoms on sites moved by over 0.6 Å, so many of its defects may have changed their form, and the name says only how they began.", "A cell changed its shape by 14%, which a film's surroundings might not allow. So it may no longer have the named structure.", "A relaxation stopped early, with forces of up to 0.51 eV/Å and pressures of up to 0.1 GPa."]}, "run_times": ["relaxations with the learned potential PET-MAD, and not DFT, 4 runs (208 atoms): 49 to 127 s each on 4 vCPUs (AMD EPYC, Intel Xeon).", "PBEsol relaxation, in VASP, 13 runs (208 atoms): 1,986 to 5,147 s each on 32 vCPUs (AMD EPYC, Intel Xeon).", "r²SCAN single point with optical matrix elements, in VASP, 6 runs (208 atoms): 1,016 to 2,016 s each on 32 vCPUs (AMD EPYC).", "PBEsol single point with optical matrix elements, in VASP, 6 runs (208 atoms): 845 to 1,244 s each on 32 vCPUs (AMD EPYC, Intel Xeon).", "LDA single point with optical matrix elements, in VASP, 6 runs (208 atoms): 778 to 2,314 s each on 32 vCPUs (AMD EPYC, Intel Xeon)."]}